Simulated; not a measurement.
{"formula": "BaTiO3", "space_group": "Pm-3m", "property": "relaxed structure and ground state", "method": {"name": "rev-vdW-DF2", "program": "VASP 6.6.1", "in_general": "The crystal is relaxed with density functional theory in VASP, a plane-wave PAW code, using rev-vdW-DF2, a nonlocal van der Waals functional, with spin. DFT starts from a learned potential's guess (PET-MAD or PET-OMat) where that lies near the starting structure, and from the starting structure too where the guess goes far. A few collinear magnetic orders are tried wherever a moment survives, and the relaxation keeps the starting symmetry unless such an order lowers it. All this is at 0 K, for perfectly ordered crystals, without zero-point energy, spin–orbit coupling or a Hubbard U. VASP gives the energies, forces and stresses, and our own optimiser moves the atoms and the cell, with the stress corrected for the finite cutoff."}, "values": {"volume_Å3_per_atom": 12.76, "density_g_per_cm3": 6.07, "formation_energy_eV_per_atom": -3.333, "band_gap_eV": 1.8, "least_direct_gap_eV": 1.9, "magnetic_order": "none"}, "structure": {"cell": {"a": 3.996}, "sites": [["Ba", "1a", 0, 0, 0], ["Ti", "1b", 0.5, 0.5, 0.5], ["O", "3c", 0, 0.5, 0.5]], "relaxed_in": "rev-vdW-DF2", "starting_structure": "a calculated one from the Materials Project", "before_relaxation": {"space_group": "Pm-3m", "cell": {"a": 3.993}, "sites": [["Ba", "1a", 0, 0, 0], ["Ti", "1b", 0.5, 0.5, 0.5], ["O", "3c", 0, 0.5, 0.5]]}}, "measured": ["Measured at 298 K, in space group P4mm: a = 3.990 Å and c = 4.023 Å (Aimi et al., Journal of the Ceramic Society of Japan, 2020; COD 1559964). The relaxed volume is 0.4% smaller. The relaxed crystal is more symmetric than the measured one: its cell's shape differs by strains of up to 0.6%, and its atoms are displaced by up to 0.11 Å."], "notes_on_the_results": {"notes": ["Relaxed BaTiO₃: space group Pm-3m, 5 atoms in the primitive cell, 12.76 Å³ per atom, 6.07 g/cm³", "Neighbours: Ba has 12 O at 2.83 Å [BaO₁₂ cuboctahedron]. Ti has 6 O at 2.00 Å [TiO₆ octahedron]. O has 2 Ti at 2.00 Å (180° apart) and 4 Ba at 2.83 Å. The shortest Ba–Ti distance is 3.46 Å, Ba–Ba 4.00 Å and Ti–Ti 4.00 Å.", "Formation energy: −3.333 eV per atom, from bcc Ba (space group Im-3m), ω-Ti (space group P6/mmm; rev-vdW-DF2 puts this form 11 meV per atom lower than hcp Ti) and O₂ molecules.", "Magnetism: no moments survive from a start with parallel spins.", "Band gap (rev-vdW-DF2): 1.80 eV, indirect, from R to Γ. The least direct gap is 1.90 eV, at Γ."]}, "run_times": {"this_calculation": ["The learned potential PET-MAD, first guess at the structure, which DFT may not use (5 atoms): 10 s on 4 vCPUs (AMD EPYC).", "VASP, rev-vdW-DF2 single point, 2 runs (5 atoms): 35 s (5×5×5 k-mesh, spin-polarised, light settings) and 44 s (500 k-points) on 16 vCPUs.", "The learned potential PET-OMat, finite-difference Hessian to precondition DFT's relaxation (5 atoms): 11 s on 4 vCPUs (AMD EPYC).", "VASP, rev-vdW-DF2 relaxation (5 atoms, 5×5×5 k-mesh, 3 steps): 33 s on 16 vCPUs (AMD EPYC).", "VASP, rev-vdW-DF2 single point with band energies (5 atoms, 128 k-points, bands at 49 k-points): 49 s on 16 vCPUs (Intel Xeon).", "Together these used 44 vCPU-minutes."]}}